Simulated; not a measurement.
{"material": "perovskite SrHfO₃ with 1 Bi for Sr and 1 K for Sr in 8 formula units, in the lowest arrangement found, stress-free", "wanted": "its permittivity, soft modes and gap, as a capacitor's dielectric", "series": ["perovskite SrMO₃ with 1 Bi for Sr and 1 K for Sr in 8 formula units, in the lowest arrangement found, stress-free: M changes", "perovskite SrHfO₃ with 1 M for Sr and 1 K for Sr in 8 formula units, in the lowest arrangement found, stress-free: M changes", "perovskite SrHfO₃ with 1 Bi for Sr and 1 M for Sr in 8 formula units, in the lowest arrangement found, stress-free: M changes", "perovskite SrHfO₃ with 1 Bi for Sr in 8 formula units, made neutral, in the lowest arrangement found, stress-free: what makes it neutral changes", "perovskite AHfO₃ with 1 Bi for A and 1 K for A in 8 formula units, in the lowest arrangement found, stress-free: A changes"], "method": "Plane-wave PAW DFT in VASP 6.6.1 (a patched build, r10), at 0 K and without spin, in a neutral periodic cell, Sr₆BiKHf₈O₂₄. It has a cutoff of 600 eV, mostly the GW potentials, a correction for Pulay stress, and 8 k-points, moved a quarter of a step off Γ. The learned potential PET-MAD relaxed all 3 distinct arrangements of the added and missing atoms. It then searched for distortions from 40 shaken starts, and PBEsol relaxed its lowest 3 minima and went on from the lowest. Each functional relaxed the atoms and the lattice itself, and went on downhill wherever a vibration at Γ was unstable, alone or with a strain, whose stiffness was taken from the learned potential. So only distortions with this cell's period were tried. Force constants are by central differences: along all 117 directions in PBEsol, and along the soft and polar ones (22 in r²SCAN+rVV10 and 18 in the LDA) in the others, with PBEsol's between the rest. Optical permittivities and Born charges are by perturbation theory, which VASP doesn't have for meta-GGAs. So each permittivity that is labelled r²SCAN+rVV10 has that functional's structure and forces, but PBEsol's optical part and Born charges on that structure. For fields of 1 MV/cm, the atoms are relaxed at fixed strain under the field's forces on their zero-field Born charges, with the symmetry that the field leaves. Gaps are on a finer mesh through Γ. A hybrid's is for the r²SCAN+rVV10 structure, as PBEsol's gap there plus the hybrid's change from it on a coarse mesh. The dielectric-dependent hybrid is PBE0 with its share of exact exchange set to 1 over PBEsol's mean optical permittivity there.", "definitions": "Permittivities are relative and at fixed strain, for one domain with classical ions at 0 K, and have no part from moving walls, hopping defects or carriers. a, b and c are the conventional axes of the ideal perovskite structure, as this cell deforms them. Where it shears them, values along a, b and c are along the three perpendicular directions that lie nearest to them. A mean is a third of the trace. A numerical range is for every force constant being 0.1 eV/Å² stiffer or softer, and a permittivity is given as over a value where a direction that carries a dipole is too flat to resolve. The permittivity between two fields is the change in electric displacement over the change in field, each applied to the relaxed cell. An axis's soft mode is the lowest transverse vibration that gives at least a tenth of the ions' permittivity along it, or else the one that gives most. Where several give about a tenth, a slight change in the forces can change which that is. A negative frequency is an imaginary one. A polar distortion is one that allows a polarisation which the ions on their ideal sites wouldn't, and may be only a dopant's off-centring. Shifts are from the nearest ideal sites, less the anions' mean shift. Their polarisation has no part from the electrons, and includes that of the atoms that move around a dopant or vacancy, which isn't ferroelectricity. Space groups hold within 0.012 Å, and coordinations are Hoppe's effective ones. A cell's framework is the bonds of the cations on Hf's sites, up to 1.3 times each one's mean length. The cell counts as its phase while it keeps most of the ideal framework's bonds, gains few others, and keeps roughly its shape, so it may be tilted, distorted, or rebuilt around a dopant.", "known_errors": ["Against measurements, where the first method is judged by marks that were set beforehand. In these checks alone, a cell with any polar distortion counts as having a 1/ε of 0, since none of the measured crystals is ferroelectric.", "1/ε of zirconates, hafnates, scandates and like perovskites at room temperature, in r²SCAN+rVV10, PBEsol and the LDA: 22 values are off by a mean 10%, 13% and 11%, or with signs −2.5%, −8% and −2.3% (mark 20%). That passes.", "1/ε between undoped oxides or their axes, in r²SCAN+rVV10, PBEsol and the LDA: 20 changes are off by 23%, 24% and 26% of their mean size (mark 50%); the sign is right in 20, 20 and 20 of 20 (mark 80%). That passes. Scored again afterwards, with each polar cell's own permittivity: 20 changes are off by 24%, 26% and 26% of their mean size; the sign is right in 20, 19 and 20 of 20.", "1/ε with doping or alloying, in rutile, perovskites and MgO, where Al in rutile has only a sign, in r²SCAN+rVV10, PBEsol and the LDA: 7 changes are off by 132%, 122% and 136% of their mean size (mark 50%); the sign is right in 8, 5 and 7 of 10 (mark 80%). That misses. Scored again afterwards, with each polar cell's own permittivity: 7 changes are off by 62%, 72% and 63% of their mean size; the sign is right in 8, 6 and 7 of 10.", "The permittivity in a field has no check against measurements for such oxides.", "Undoped oxides' soft modes at room temperature, in r²SCAN+rVV10, PBEsol and the LDA: 11 values are off by a mean 17%, 27% and 15%, or with signs −14%, −27% and −9% (mark 15%). That misses.", "Undoped oxides' lattice constants at room temperature, in r²SCAN+rVV10, PBEsol and the LDA: 12 values are off by a mean 0.2%, 0.3% and 1.2%, or with signs −0.2%, −0.3% and −1.2% (mark 0.5%). That passes.", "Undoped oxides' optical permittivity, which for the first method is PBEsol's on its structure, in r²SCAN+rVV10, PBEsol and the LDA: 7 values are off by a mean 15%, 16% and 15%, or with signs 15%, 16% and 15% (mark 10%). That misses.", "Undoped oxides' gaps, mostly optical ones, in HSE06, the dielectric-dependent hybrid, r²SCAN+rVV10, PBEsol and the LDA: 18 values are off by a mean 8%, 6%, 29%, 42% and 40%, or with signs −2.6%, 3.0%, −29%, −42% and −40% (mark 10%); 11 changes are off by 38%, 20%, 38%, 48% and 43% of their mean size (mark 50%); the sign is right in 10, 11, 10, 9 and 10 of 11 (mark 80%). That passes.", "A ferroelectric cell's permittivity is that of one frozen domain. So a dopant or strain that makes it more polar can lower it here, and yet raise it at room temperature, by bringing the Curie point nearer. No such permittivity has a check against measurements.", "A finer k-mesh moved a soft mode's force constant by up to 0.1 eV/Å² in rutile, anatase and SrTiO₃, which is about 3% of a permittivity of 100, and 30% of one of 1,000. Equivalent axes can differ by as much. Four cases were repeated whole on finer meshes, which moved their gaps by under 1%.", "In the first 63 repeats in Quantum ESPRESSO, with other potentials, PBEsol's 1/ε differed by a median 3%. Soft crystals differed more: KTaO₃'s permittivity was about 330 here and 2,500 there, and BaO's 109 and 75.", "A doped cell is one arrangement, and not an average over them. So the arrangement, and the cell's shape, can decide the sign of a change, and of a trend with the share.", "The learned potential slightly favours polar forms. Of the first 135 cells that were searched again from another seed, two ended lower, by 1 and 4 meV per formula unit. "], "doubts": ["Some of these results are doubtful; see the notes after them."], "static_permittivity_along_a_b_c": {"r²SCAN+rVV10": [48.0, 32.2, 34.5], "PBEsol": [44.3, 35.3, 48.7], "LDA": [37.3, 33.1, 42.9]}, "mean_static_permittivity": {"r²SCAN+rVV10": 38.2, "PBEsol": 42.8, "LDA": 37.8}, "principal_static_permittivities": {"r²SCAN+rVV10": [31.2, 34.5, 48.9], "PBEsol": [35.3, 44.3, 48.7], "LDA": [33.0, 37.4, 42.9]}, "optical_permittivity_along_a_b_c": {"PBEsol on the r²SCAN+rVV10 structure": [4.64, 4.63, 4.65], "PBEsol": [4.65, 4.65, 4.64], "LDA": [4.68, 4.67, 4.66]}, "along c (the most polarisable axis in PBEsol)": {"static_permittivity's_numerical_range": {"r²SCAN+rVV10": [33.0, 36.4], "PBEsol": [44.0, 56.4], "LDA": [39.8, 47.4]}, "permittivity_between_fields_of_±1_MV_per_cm": {"r²SCAN+rVV10": 36.0, "PBEsol": 92.1, "LDA": 48.5}, "polarisation_gained_in_each_field_uC_per_cm2": {"r²SCAN+rVV10": [3.1, 3.1], "PBEsol": [8.06, 8.06], "LDA": [4.2, 4.2]}, "energy_stored_in_each_field_J_per_cm3": {"r²SCAN+rVV10": [1.58, 1.58], "PBEsol": [4.19, 4.19], "LDA": [2.22, 2.22]}}, "soft_mode_along_a_b_c_per_cm": {"r²SCAN+rVV10": [37, 63, 51], "PBEsol": [44, 59, 38], "LDA": [53, 61, 44]}, "its_share_of_the_ions'_permittivity": {"r²SCAN+rVV10": [0.46, 0.16, 0.18], "PBEsol": [0.35, 0.15, 0.37], "LDA": [0.26, 0.12, 0.32]}, "the_cell's_lowest_and_highest_optical_vibration_per_cm": {"PBEsol": [38, 810]}, "gap_eV": {"r²SCAN+rVV10": 4.69, "PBEsol": 4.08, "LDA": 4.01, "HSE06": 5.64, "dielectric-dependent hybrid": 6.09}, "dielectric-dependent_hybrid's_share_of_exact_exchange": 0.216, "space_group": {"r²SCAN+rVV10": "Pm, with a polar distortion", "PBEsol": "Pm, with a polar distortion", "LDA": "Pm, with a polar distortion"}, "a_b_c_A": {"r²SCAN+rVV10": [4.082, 4.083, 4.059], "PBEsol": [4.073, 4.079, 4.06], "LDA": [4.037, 4.044, 4.027]}, "angles_deg": {"r²SCAN+rVV10": [90.0, 90.0, 90.2], "PBEsol": [90.0, 90.0, 90.5], "LDA": [90.0, 90.0, 90.6]}, "volume_per_formula_unit_A3": {"r²SCAN+rVV10": 67.66, "PBEsol": 67.47, "LDA": 65.74}, "mean_polar_shift_of_Hf_along_a_b_c_A": {"r²SCAN+rVV10": [0.0, 0.025, 0.0], "PBEsol": [-0.006, 0.022, 0.0], "LDA": [-0.006, 0.02, 0.0]}, "polarisation_of_the_ions'_shifts_by_formal_charges_uC_per_cm2": {"r²SCAN+rVV10": 6.3, "PBEsol": 6.0, "LDA": 5.5}, "mean_angle_at_the_anions_that_join_octahedra_deg": {"r²SCAN+rVV10": 157.3, "PBEsol": 156.2, "LDA": 155.3}, "what_explains_them_in_r²SCAN+rVV10": {"by_element": {"Sr": {"mean_bond_A": 2.68, "shortest_bond_A": 2.499, "coordination": 8.2, "largest_shift_A": 0.21, "mean_PBEsol_born_charge_along_a_b_c_e": [2.55, 2.59, 2.45]}, "Bi": {"mean_bond_A": 2.492, "shortest_bond_A": 2.394, "coordination": 6.8, "largest_shift_A": 0.36, "mean_PBEsol_born_charge_along_a_b_c_e": [4.7, 4.11, 4.44]}, "K": {"mean_bond_A": 2.86, "shortest_bond_A": 2.617, "coordination": 9.5, "largest_shift_A": 0.06, "mean_PBEsol_born_charge_along_a_b_c_e": [1.26, 1.17, 1.2]}, "Hf": {"mean_bond_A": 2.078, "shortest_bond_A": 2.031, "coordination": 6.0, "largest_shift_A": 0.05, "mean_PBEsol_born_charge_along_a_b_c_e": [5.61, 5.69, 5.79]}, "O": {"largest_shift_A": 0.52, "mean_PBEsol_born_charge_along_a_b_c_e": [-2.76, -2.77, -2.78]}}, "framework's_bonds": {"ideal": 48, "lost": 0, "new": 0}, "valence_edge": {"over_the_mean_potential_at_the_oxygen_cores_eV": 121.76, "elements'_shares": {"O": 0.86, "Bi": 0.1}}, "conduction_edge": {"over_the_mean_potential_at_the_oxygen_cores_eV": 126.44, "elements'_shares": {"Hf": 0.81, "Sr": 0.09, "O": 0.07}}}, "changes": {"from": "perovskite SrHfO₃, stress-free", "1000 over the mean static permittivity": {"r²SCAN+rVV10": -10.2, "PBEsol": -9.9, "LDA": -9.5, "methods_agree_on_the_sign": "yes"}, "the permittivity between fields of ±1 MV/cm along the most polarisable axis": {"r²SCAN+rVV10": 7.9, "PBEsol": 60.7, "LDA": 19.3, "methods_agree_on_the_sign": "yes"}, "the gap, in eV": {"r²SCAN+rVV10": -0.09, "PBEsol": -0.1, "LDA": -0.13, "HSE06": -0.22, "dielectric-dependent hybrid": -0.3, "methods_agree_on_the_sign": "yes"}}, "r²SCAN+rVV10_structure": {"cell_A": [[8.165, -0.015, 0.0], [-0.015, 8.166, 0.0], [0.0, 0.0, 8.119]], "fractional_positions": {"Sr": "0.0023 0.9851 0.0000; 0.0153 0.4981 0.0000; 0.9905 0.5134 0.5000; 0.5207 0.9833 0.0000; 0.4857 0.0071 0.5000; 0.4902 0.5186 0.5000", "Bi": "0.9906 0.0415 0.5000", "K": "0.5064 0.4957 0.0000", "Hf": "0.2537 0.2516 0.2487; 0.2537 0.2516 0.7513; 0.2484 0.7508 0.2503; 0.2484 0.7508 0.7497; 0.7458 0.2514 0.2475; 0.7458 0.2514 0.7525; 0.7518 0.7500 0.2503; 0.7518 0.7500 0.7497", "O": "0.2016 0.2207 0.0000; 0.9996 0.2633 0.3073; 0.2099 0.0004 0.3002; 0.2991 0.2781 0.5000; 0.9996 0.2633 0.6927; 0.2099 0.0004 0.6998; 0.2716 0.8025 0.0000; 0.0004 0.7191 0.2149; 0.2626 0.4988 0.2210; 0.2306 0.7074 0.5000; 0.0004 0.7191 0.7851; 0.2626 0.4988 0.7790; 0.7952 0.2832 0.0000; 0.4993 0.2091 0.2175; 0.7799 0.0007 0.2155; 0.7232 0.2009 0.5000; 0.4993 0.2091 0.7825; 0.7799 0.0007 0.7845; 0.7236 0.7322 0.0000; 0.4998 0.7791 0.2821; 0.7285 0.4987 0.2940; 0.7940 0.7865 0.5000; 0.4998 0.7791 0.7179; 0.7285 0.4987 0.7060"}}, "notes_on_the_results": {"doubts": ["In PBEsol a field of 1 MV/cm polarises it over 50% more than its static permittivity would, so it's probably driven into or near another form, and may not come back.", "In r²SCAN+rVV10, PBEsol and the LDA the cell is polar, so its permittivity may be a frozen ferroelectric's, and far from that at room temperature."]}, "run_times": ["a search with the learned potential PET-MAD (40 atoms): 199 s on 16 vCPUs (Intel Xeon).", "PBEsol relaxation in VASP, 4 runs (40 atoms): 614 to 1,059 s each on 32 vCPUs (AMD EPYC, Intel Xeon).", "PBEsol forces on displaced atoms in VASP, 8 runs (40 atoms): 1,230 to 2,186 s each on 32 vCPUs (AMD EPYC, Intel Xeon).", "r²SCAN+rVV10 relaxation in VASP, 2 runs (40 atoms): 911 to 1,224 s each on 32 vCPUs (Intel Xeon).", "PBEsol permittivity and Born charges by perturbation theory in VASP, 2 runs (40 atoms): 2,081 to 3,262 s each on 32 vCPUs (AMD EPYC, Intel Xeon).", "r²SCAN+rVV10 forces on displaced atoms in VASP, 7 runs (40 atoms): 764 to 1,484 s each on 32 vCPUs (AMD EPYC, Intel Xeon).", "r²SCAN+rVV10 relaxation under constant forces in VASP, 2 runs (40 atoms): 791 to 1,380 s each on 32 vCPUs (Intel Xeon).", "r²SCAN+rVV10 levels on a fine mesh in VASP (40 atoms): 704 s on 32 vCPUs (Intel Xeon).", "PBEsol relaxation under constant forces in VASP (40 atoms): 928 s on 32 vCPUs (Intel Xeon).", "PBEsol levels on a fine mesh in VASP, 2 runs (40 atoms): 369 to 654 s each on 32 vCPUs (AMD EPYC, Intel Xeon).", "LDA relaxation in VASP (40 atoms): 684 s on 32 vCPUs (AMD EPYC).", "LDA forces on displaced atoms in VASP, 2 runs (40 atoms): 874 to 909 s each on 32 vCPUs (AMD EPYC, Intel Xeon).", "LDA permittivity and Born charges by perturbation theory in VASP (40 atoms): 2,778 s on 32 vCPUs (Intel Xeon).", "LDA relaxation under constant forces in VASP (40 atoms): 605 s on 32 vCPUs (AMD EPYC).", "LDA levels on a fine mesh in VASP (40 atoms): 521 s on 32 vCPUs (Intel Xeon).", "HSE06 single point in VASP (40 atoms): 1,524 s on 32 vCPUs (Intel Xeon).", "dielectric-dependent hybrid single point in VASP (40 atoms): 1,430 s on 32 vCPUs (AMD EPYC)."]}